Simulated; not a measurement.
{"formula": "Ga0.5Al1.5O3", "space_group": "C2/m", "property": "random alloy", "of": {"alloy": "(Ga1-xAlx)2O3", "x": 0.75}, "method": {"name": "r²SCAN on a special quasirandom cell of 120 atoms, at 0 K and without the entropy of mixing; the gap is HSE06's without spin–orbit coupling, self-consistent on one k-point, plus what a dense mesh adds in the end members, and with degenerate band edges averaged", "program": "The DFT code, and icet 4.0 for the arrangement", "known_error": "In our tests on crystals other than halides to which it gave 4 to 6 eV, HSE06 missed 14 measured band gaps by 0.4 eV on average, nearly always too narrow, and 28 edges of absorption by as much, either way; in 15 alloys, mostly of tetrahedral semiconductors, its bowing was 0.2 eV off on average."}, "notes": ["The distances are means over each shared site's 4 or 6 nearest atoms.", "Ga is spread evenly over 2 kinds of site, though real atoms may prefer one.", "The formation energy is relative to fcc Al, α-Ga and O₂ molecules.", "Our list of phases has no other structure of this formula, so none was compared.", "Coordinates of k are in the reciprocal axes of the conventional cell."], "values": {"band_gap_eV": 5.74, "band_gap_with_spin_orbit_eV": 5.74, "gap_type": "indirect", "valence_top_at": "zone-boundary point k = (1, 0, −0.5)", "conduction_bottom_at": "Γ", "least_direct_gap_eV": 5.98, "bowing_at_this_x_eV": 1.26, "end_members_gaps_in_this_structure_eV": {"Ga2O3": 4.18, "Al2O3": 6.57}, "mixing_energy_meV_per_atom": 4.1, "interaction_parameter_eV_per_shared_site": 0.055, "formation_energy_eV_per_atom": -2.984, "density_g_per_cm3": 4.25, "volume_Å3_per_atom": 9.64, "volume_above_vegards_law_percent": 0.0, "mean_nearest_neighbour_distances_Å": {"Ga–O": 1.93, "Al–O": 1.86}}, "measured": ["Measured on Al3GaO6 (alloy, R-3c): band gap 7.88 eV (film, XPS energy-loss onset)."], "structure": {"cell": {"a": 11.925, "b": 2.941, "c": 5.666, "beta": 103.97}, "sites": [[{"Ga": 0.25, "Al": 0.75}, "4i", 0.0904, 0, 0.2953], [{"Ga": 0.25, "Al": 0.75}, "4i", 0.3418, 0, 0.1838], ["O", "4i", 0.1614, 0, 0.6087], ["O", "4i", 0.1735, 0, 0.0663], ["O", "4i", 0.4955, 0, 0.7572]], "relaxed_in": "r²SCAN", "starting_structure": "one between the relaxed Ga2O3 and Al2O3, both begun in the structure of Ga2O3, which is a measured one from the Crystallography Open Database"}, "ground_state": {"method": "r²SCAN", "program": "dft", "energy_above_hull_meV_per_atom": 19}, "notes_on_the_results": {"notes": ["Among measured and predicted phases the hull is of Al2O3 (R-3c) and Ga2O3 (C2/m), and lies 15 meV per atom below the end members in this structure, from which the mixing energy is taken.", "The structure is the supercell's average, in Ga2O3's symmetry, and the atoms lie up to 0.09 Å from its sites. A learned potential took the relaxation's first steps, and DFT finished it."]}, "run_times": {"this_property": ["r²SCAN single point, 6 runs (10 atoms): from 5 s (450 k-points) to 13 s (96 k-points, spin-polarised) on 4 vCPUs, summing to 59 s.", "r²SCAN relaxation, 2 runs (10 atoms, 96 k-points): 7 s (5 steps) and 18 s (6 steps) on 4 vCPUs.", "r²SCAN relaxation (120 atoms, 2×2×2 k-mesh, 5 steps): 2.1 min on 16 vCPUs (AMD EPYC).", "r²SCAN single point with band energies, 7 runs (10 atoms): from 3 s (12 k-points, bands at 4 k-points) to 12 s (96 k-points, bands at 179 k-points) on 4 vCPUs, summing to 42 s.", "r²SCAN single point with band energies (120 atoms, 1 k-point, bands at 4 k-points): 40 s on 16 vCPUs (AMD EPYC).", "The learned potential PET-MAD, relaxations of the shaken end members, with the choice of their supercell (120 atoms): 35 s on 4 vCPUs (Intel Xeon).", "HSE06 single point with band energies, 4 runs (10 atoms, bands at 4 k-points): from 12 s to 42 s (both of those: 12 k-points) on 16 vCPUs, summing to 92 s.", "icet and the learned potential PET-MAD, search for a special quasirandom structure, and its relaxation to start DFT from (120 atoms): 27 s on 4 vCPUs (Intel Xeon).", "r²SCAN+SOC single point with band energies, 2 runs (10 atoms, 12 k-points, bands at 4 k-points): 10 to 29 s each on 4 vCPUs.", "HSE06 single point with unfolded bands (120 atoms, 1 k-point, bands at 3 k-points): 4.8 min on 16 vCPUs (AMD EPYC).", "Together these used 2.7 vCPU-hours.", "Its runs, timed or not, include those on its pure end members."]}}